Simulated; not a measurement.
{"step": "Ni(tmeda)Cl2* → Ni(CH3N(CH2)CH2CH2N(CH3)CH3)Cl2* + H*", "covered_by": "H*, 18 in the cell, or 11.0 a nm²", "abbreviations": {"tmeda": "tetramethylethylenediamine, C6H16N2"}, "face": "NiAl(110)", "about": "Part of a network of reactions for the thermal atomic layer deposition of NiAl on itself. The slab was cut from the crystal at rev-vdW-DF2's lattice (a = 2.881 Å), and is 6.2 Å thick, with its lowest 50% of atoms held and Al and Ni outermost. In rev-vdW-DF2 it had the lowest surface energy of 8 endings of 5 low-index faces that aren't polar, each in its smallest cell, at chemical potentials midway between those of the film's equilibria with its two neighbouring solids. In rev-vdW-DF2's tests of this slab with Cl, CO and an adatom, a finer k-mesh than the energies' moved an energy of adsorption by up to 0.02 eV (1.2%), a wider cell (where the site was the same) by 0.01 eV (1.1%), and more held layers by 0.04 eV (2.9%), where the percentages are of those energies' mean size.", "method": "Plane-wave PAW DFT in our DFT code. rev-vdW-DF2 made the structures and vibrations, from starts that learned potentials proposed, and r²SCAN+rVV10, optB88-vdW and RPBE are single points on those structures. optB88-vdW is close kin to rev-vdW-DF2, so their agreement shows little. RPBE has no dispersion, so it binds large fragments too weakly, to the slab and to each other. A star marks what is adsorbed. Energies are electronic, with no zero-point energy unless they say so. PET-MAD ran with D3 dispersion. The slab is Al56Ni56, with its lowest 56 atoms held, in a cell of 1.64 nm² by 25 Å, with a dipole correction. Its k-mesh is 2×2 shifted for structures and 3×3 for energies, which are extrapolated from a Gaussian smearing of 0.2 eV. Each energy had a search for lower electronic states. rev-vdW-DF2's also tested for a magnet, and the other methods have spin only where it found one. In a bond or a structure the slab's atoms are marked (s) and the layer's (l), and z is from the slab's highest atom under the layer alone. Atoms count as bonded within 1.22 times the sum of their covalent radii plus 0.1 Å, and hollows of different stacking aren't told apart. Wavenumbers are with the slab held still, so by the reduced mass the stretch of a bond to one of its atoms is too low, by up to about half where that atom is much the lighter. The layer is held still too, so the stretch of a heavy atom's bond to one of its light atoms can be several times too low. The layer's copies are spectators, and whatever the equation names is added to them. Every structure has that same count, which stay whole on the slab but are arranged anew, and its energy is taken against the layer alone, as its own search arranged it, which needn't be the lowest way. What is added can squeeze the spectators into the rest of a small cell, which can cost more than on a wide face at this coverage. Only a metal atom that is added, bare or in a complex, may bond to spectators, and not if one of its ligands is their like. Any other bond to one counts as another species, and so as another step. Whether such a layer would form, or last at a process's temperature, isn't tested here. Each reactant and product is at its lowest found, in a cell of its own with the whole layer. But Ni(tmeda)Cl2* was sought by landing the free molecule, so a lower form may lie behind a barrier. A path may pass through such a form, and the values still count from the given one.", "the_layer_alone_in_rev-vdW-DF2": {"copies_by_their_bonds": {"H to 1 Al and 2 Ni": 13, "H to 1 Al and 1 Ni": 3, "H to 2 Al and 1 Ni": 2}}, "search": "The learned potential PET-MAD began 18 scans and 40 guesses with the bonds half made, tried tops in 112 further arrangements of the spectators, and refined the lowest. DFT tried 3 of its lowest paths, and a lower one may exist. Moves between sites, of the spectators too, are taken to be faster than the step.", "known_errors": ["Against 15 barriers of small molecules on Ru, Rh, Ir and NiAl, derived from measurements (three are those of functionals that match molecular beams, one of them RPBE), the mean absolute error was 0.41 eV (46% of the mean size) in rev-vdW-DF2, 0.50 (55%) in r²SCAN+rVV10, 0.35 (39%) in optB88-vdW and 0.16 (18%) in RPBE. On average rev-vdW-DF2 put the 7 from the gas 0.56 eV (77%) too low, the 5 splittings on the surface 0.29 eV (31%) too low and the 3 recombinations 0.28 eV (22%) too high. In rev-vdW-DF2, 29 differences between them of over 0.2 eV (0.87 on average) were 58% off, and 86% had the right sign. So rev-vdW-DF2 missed our pass mark (0.2 eV and 25%, with differences under 50% off and 85% right in sign). RPBE met it. Trends between faces are barely tested. No measured case had a halogen, a precursor or a large ligand, or was on Mo or a silicide.", "In all 26 whole reactions that were checked against tabulated enthalpies (of metal halides, carbonyls and RuO₄), all four methods put the way from the gaseous precursor to the film too far uphill, by a mean 1.6 to 1.9 eV a molecule (47% to 57% of the mean size). Their spread doesn't show this error, and how it's shared among the steps is unknown.", "That check is of clean faces. Among spectators only two values were checked, water's binding among O on Ru and CO's barrier to burning among O on Rh (with 0.44 of a layer, against the measured 0.5), and the mean absolute error was 0.18 eV (20% of the mean size) in rev-vdW-DF2, 0.33 (37%) in r²SCAN+rVV10, 0.18 (21%) in optB88-vdW and 0.27 (30%) in RPBE. These are too few for a pass.", "A lower arrangement may exist. A fragment that is no step's reactant has seldom had such a start.", "Of 161 random states and tops on covered faces, a search twice as long from another seed found one lower by over 0.1 eV for 29 (18%), by 1.12 eV at most, and only a higher one for 25. It found one for 1 of the 2 that had none.", "In 14 random cases with no spin in the narrower cells, VASP's r²SCAN+rVV10 gave the saddles' heights over their two ends within 0.008 eV of this program's on average (1.0% of their mean size), and 0.04 eV at worst."], "outcome": "The top is a saddle that was converged on DFT's forces, with a negative curvature along its mode. DFT relaxations from its two sides gave the structures before and after it. Those could stop at 0.05 eV/Å, so either may be a shelf and no true minimum.", "top_above_the_reactants_eV": {"covered": {"rev-vdW-DF2": 1.64, "r²SCAN+rVV10": 1.72, "optB88-vdW": 1.73, "RPBE": 2.04, "range": "0.40 eV, 22% of their mean size (0.09 eV without RPBE)"}, "clean": {"rev-vdW-DF2": 1.34, "r²SCAN+rVV10": 1.31, "optB88-vdW": 1.43, "RPBE": 1.69}}, "top_above_the_free_molecule_eV": {"covered": {"rev-vdW-DF2": -0.16, "r²SCAN+rVV10": 0.12, "optB88-vdW": -0.34, "RPBE": 1.91, "range": "2.25 eV, 356% of their mean size (0.46 eV without RPBE)", "signs": "differ"}, "clean": {"rev-vdW-DF2": -0.27, "r²SCAN+rVV10": -0.14, "optB88-vdW": -0.33, "RPBE": 1.6}}, "rise_of_the_top_from_the_clean_face_eV": {"rev-vdW-DF2": 0.11, "r²SCAN+rVV10": 0.26, "optB88-vdW": -0.01, "RPBE": 0.31, "range": "0.32 eV, 186% of their mean size (0.27 eV without RPBE)", "signs": "too near zero to tell"}, "rates": {"about": "By transition-state theory, at kT/h over the highest in free energy of the top and the two sides, with no tunnelling, diffusion or count of equivalent paths. Where two fragments meet, a constant is per site, and is to be multiplied by both coverages. The adsorbate's atoms vibrate harmonically on a rigid slab, with imaginary modes and those under 50 cm⁻¹ raised to that, which understates the entropy of what is loosely bound. They leave out the layer's own vibrations and the entropy of its arrangements. The products apart have no energy here, so no rise to them is counted.", "°C": [200, 300, 400], "forward": {"rev-vdW-DF2_zero_point_change_to_the_top_eV": -0.18, "rev-vdW-DF2_prefactor_over_the_top_at_300_°C_per_s": "8.8e+11", "log10_rate_constant_per_s": {"rev-vdW-DF2": [-3.7, -0.9, 1.0], "r²SCAN+rVV10": [-4.5, -1.6, 0.4], "optB88-vdW": [-4.6, -1.7, 0.4], "RPBE": [-7.9, -4.4, -2.0], "range": [4.2, 3.5, 3.0], "range_without_RPBE": [0.9, 0.8, 0.6]}}, "from_the_gas": {"about": "Of an ideal gas that is trapped at every collision, and then either leaves or takes this step, on 15 sites a nm². It assumes a free way to where the path begins, which may be a ready hole in the layer, so the real chance may be orders of magnitude lower.", "collisions_per_site_and_s_at_10_Pa": [5200.0, 4700.0, 4300.0], "log10_chance_per_collision_if_the_way_in_is_free": {"rev-vdW-DF2": [-2.2, -2.6, -2.8], "r²SCAN+rVV10": [-5.1, -5.0, -4.9], "optB88-vdW": [-0.4, -1.1, -1.5], "RPBE": [-24.2, -20.8, -18.4], "range": [23.8, 19.7, 16.9], "range_without_RPBE": [4.7, 3.9, 3.4]}}}, "in_rev-vdW-DF2": {"apart": {"Ni(tmeda)Cl2*": "Cl to 1 Al (×2); Ni to a spectator's H", "H*": "H to 1 Al and 2 Ni"}, "along_the_path": {"before": {"eV_against_the_top_on_the_structures_mesh": -1.63, "parting_C2–H5_Å": 1.1, "bonded": "Cl to 1 Al (×2); Ni to a spectator's H"}, "top": {"eV_against_the_top_on_the_structures_mesh": 0.0, "parting_C2–H5_Å": 1.66, "bonded": "Ni to 1 Ni; C to 1 Al; H to 1 Al and 1 Ni; Cl to 1 Al (×2); Ni to a spectator's H"}, "after": {"eV_against_the_top_on_the_structures_mesh": -0.77, "parting_C2–H5_Å": 2.68, "bonded": "Ni to 1 Ni; C to 1 Al; H to 1 Al and 1 Ni; Cl to 1 Al (×2); Ni to a spectator's H"}}, "at_the_top": {"bonds_to_the_slab_Å": {"Ni1–Ni(s)": [2.74], "C2–Al(s)": [2.33], "H5–Ni(s)": [1.76], "H5–Al(s)": [1.81], "Cl26–Al(s)": [2.32], "Cl27–Al(s)": [2.31]}, "own_bonds_Å": {"Ni1–N6": 2.14, "C2–N6": 1.47, "N6–C7": 1.48, "N6–C11": 1.49, "C11–C14": 1.51, "Ni1–N17": 2.13, "C14–N17": 1.48, "N17–C18": 1.48, "N17–C22": 1.48, "Ni1–Cl26": 2.45, "Ni1–Cl27": 2.43}, "bader_charge_e": -1.19, "bader_charges_e": {"Ni1": 0.67, "C2": -0.05, "N6": -0.93, "C7": 0.3, "C11": 0.3, "C14": 0.31, "N17": -0.93, "C18": 0.3, "C22": 0.3, "Cl26": -0.76, "Cl27": -0.75}, "work_function_eV": {"the_layer_alone": 4.53, "with_it": 3.53}, "moment_of_the_cell_μB": 1.13, "wavenumbers_cm-1": "1065i 52 59 65 83 107 122 134 142 147 157 180 183 200 214 219 231 239 259 269 281 307 318 380 402 437 447 466 538 581 635 766 792 892 926 934 982 996 1004 1026 1064 1079 1095 1115 1131 1160 1189 1228 1232 1260 1266 1333 1354 1368 1387 1397 1412 1418 1423 1428 1433 1438 1443 1446 1449 1460 2884 2885 2892 2895 2910 2914 2968 2984 2988 2994 3014 3015 3050 3055 3057", "to_the_nearest_spectators_Å": ["Ni1–H(l) 1.67", "H4–H(l) 2.05", "H8–H(l) 2.32"], "structure_Å": "Ni1 0.00 0.00 2.43; C2 -2.84 0.90 2.18; H3 -2.50 1.95 2.14; H4 -3.90 0.89 2.47; H5 -3.00 -0.30 1.04; N6 -2.01 0.17 3.15; C7 -2.69 -1.10 3.50; H8 -2.82 -1.71 2.60; H9 -2.09 -1.66 4.22; H10 -3.69 -0.88 3.94; C11 -1.88 0.97 4.40; H12 -2.86 1.39 4.68; H13 -1.58 0.28 5.20; C14 -0.86 2.07 4.24; H15 -0.79 2.67 5.17; H16 -1.16 2.77 3.44; N17 0.46 1.51 3.87; C18 1.10 0.86 5.03; H19 2.08 0.48 4.73; H20 1.22 1.58 5.86; H21 0.50 0.01 5.38; C22 1.33 2.61 3.40; H23 2.29 2.20 3.08; H24 1.49 3.35 4.21; H25 0.86 3.11 2.54; Cl26 -0.10 -2.45 2.34; Cl27 2.39 -0.34 2.20; Ni(s) -0.25 0.21 -0.29; Al(s) -2.59 1.02 -0.13; Ni(s) -2.76 -1.48 -0.23; Al(s) -0.24 -2.35 0.03; Al(s) 2.07 -0.58 -0.07; H(l) -0.17 1.03 1.13; H(l) -5.09 0.88 0.80; H(l) -3.63 -2.66 0.64"}}, "notes": ["Each method takes the free molecule at its own lowest spin, with 0 unpaired electrons in rev-vdW-DF2, but 2 in r²SCAN+rVV10 and 2 in RPBE. On the surface they all began from rev-vdW-DF2's spin, so one that favours another may bind it too weakly, by up to several tenths of an eV."], "doubts": ["The barrier to getting through the layer from the gas has no estimate here, and may be what limits this step."], "run_times": ["a search for a fragment's layers with the learned potential PET-MAD (151 atoms): 2,914 s on 16 vCPUs (AMD EPYC).", "anneals by molecular dynamics, and relaxations with a learned potential, and not DFT (130 atoms): 34 s on one shared H100.", "relaxations with a learned potential, and not DFT (130 atoms): 1 s on one shared H100.", "rev-vdW-DF2 relaxation of a slab in our DFT code, 4 runs (130 atoms): 80 to 413 s each on 16 vCPUs (AMD EPYC, Intel Xeon).", "rev-vdW-DF2 single point on a slab in our DFT code, with a search for lower electronic states, 3 runs (130 atoms): 52 to 1,575 s each on 16 vCPUs (Intel Xeon).", "a search for a fragment's poses with the learned potential PET-MAD (139 atoms): 612 s on 16 vCPUs (AMD EPYC).", "a search for a step's saddles with the learned potential PET-MAD, 2 runs (139 to 157 atoms): 2,435 to 4,549 s each on 16 vCPUs (AMD EPYC).", "a search for a fragment's poses among spectators with the learned potential PET-MAD (157 atoms): 668 s on 16 vCPUs (AMD EPYC).", "rev-vdW-DF2 search for a saddle and its ends in our DFT code, with the learned potential PET-MAD choosing the steps (157 atoms): 3,047 s on 16 vCPUs (AMD EPYC).", "r²SCAN+rVV10 single point on a slab in our DFT code, with a search for lower electronic states (130 atoms): 376 s on 16 vCPUs (Intel Xeon).", "optB88-vdW single point on a slab in our DFT code, with a search for lower electronic states (130 atoms): 109 s on 16 vCPUs (Intel Xeon).", "RPBE single point on a slab in our DFT code, with a search for lower electronic states (130 atoms): 45 s on 16 vCPUs (AMD EPYC).", "rev-vdW-DF2 single point on a slab in our DFT code, with a search for lower electronic states (157 atoms): 214 s on 32 vCPUs (AMD EPYC).", "r²SCAN+rVV10 single point on a slab in our DFT code, with a search for lower electronic states (157 atoms): 254 s on 32 vCPUs (AMD EPYC).", "optB88-vdW single point on a slab in our DFT code, with a search for lower electronic states (157 atoms): 215 s on 32 vCPUs (AMD EPYC).", "RPBE single point on a slab in our DFT code, with a search for lower electronic states (157 atoms): 207 s on 32 vCPUs (Intel Xeon).", "rev-vdW-DF2 force constants of an adsorbate by finite differences in our DFT code, 5 runs (157 atoms): 1,210 to 1,952 s each on 16 vCPUs (AMD EPYC, Intel Xeon)."]}